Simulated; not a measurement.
{"formula": "LiNbO3", "space_group": "R3c", "property": "a dopant's or impurity's charge states, levels and formation energy", "of": {"defect": "Zn on Li's site"}, "series": ["Guests on Li's site in LiNbO3 (R3c)", "Zn on Li's site in different crystals"], "results": {"r²SCAN": {"method": {"name": "r²SCAN supercell at one k-point, searched from several starting structures in PBEsol, corrected for its size, and set against HSE06's band edges, with the energies of the states that are stable or nearly so from a larger supercell of 190 atoms", "program": "VASP 6.6.1 for the supercells and the alignment of the band edges, and our DFT code for the host's permittivities, gap in HSE06 and competing phases, with our own scripts for the search, the relaxations and the size correction", "known_error": "As it's run here, 16 levels of single donors were 0.12 eV from measured ones on average, or 39% of their mean depth. It gave no value for 4 more, which may be the harder ones. The tests of the method as it's run here weren't blind: the calculation, and our rules for which values count, were refined after results on those cases had been seen, though nothing was fitted to them. With earlier builds and no larger supercell, a blind test missed our pass mark on 20 donors, whose depths were 0.15 eV from measured ones on average (75% of the mean depth). Formation energies were checked only for 8 interstitial 3d metals in Si, and were 0.43 eV (16%) from measured ones on average, and mostly too low.", "formation_energies": "They are VASP's, all lowered by 0.07 eV, which is our DFT code's difference from it on single points at a charge of +1, each with its own elements. That is because VASP's PAW files here are lighter."}, "values": {"host_band_gap_in_HSE06_eV": 5.03, "stable_charges": [1, 0], "further_charges_may_be_stable": true, "transition_levels": [{"charges": "+1/0", "above_valence_band_eV": null, "below_conduction_band_eV": null}], "formation_energy_with_fermi_level_at_valence_band_top_eV": {"+1": -1.66, "0": null}, "formation_energy_with_fermi_level_in_mid_gap_eV": 0.86, "growth_for_these_energies": {"chemical_potentials_from_elements_at_0_K_eV": {"Zn": 0.0, "Li": 0.0}}, "unpaired_electrons": {"+1": 0, "0": 1}}, "bader_charges": {"method": "Bader's partition of r²SCAN's density in our DFT code, on VASP's structures and spins, in units of e. They are usually much smaller than formal charges.", "by_the_cell's_charge": {"+1": {"guest": 1.39, "atom_that_it_replaces": 0.91, "nearest_neighbours": [{"element": "O", "count": 6, "mean_charge": -1.26, "in_the_perfect_crystal": -1.26}]}}}, "second_code": {"method": "Our DFT code repeated the stable states in r²SCAN as single points on VASP's structures and spins, with its own PAW files and its own energies of the elements. It then searched each for a lower electronic state, with the spin free and the atoms held. The structures, the band edges, any change in a larger supercell and any hydrogen-like estimate are taken from the first calculation, so those aren't checked. For a localised carrier only the closed shell at its structure was repeated, since its energy is taken from that.", "formation_energy_from_the_elements_in_mid_gap": {"VASP_eV": 0.93, "dft_eV": 0.86, "difference_as_percent": -8.0}, "search_by_charge": {"+1": "It found no state more than 0.05 eV lower."}}}, "HSE06": {"method": {"name": "HSE06 supercell at one k-point, with the atoms relaxed from where r²SCAN left them after a search in PBEsol, and corrected for its size, with r²SCAN's changes of energy in a larger supercell of 190 atoms", "program": "Our DFT code, after the semilocal runs in VASP 6.6.1, with our own scripts for the search, the relaxations and the size correction", "known_error": "As it's run here, 19 levels of single donors were 0.10 eV from measured ones on average, or 32% of their mean depth. It gave no value for 1 more, which may be the harder ones. The tests of the method as it's run here weren't blind: the calculation, and our rules for which values count, were refined after results on those cases had been seen, though nothing was fitted to them. With an earlier build of VASP, no larger supercell and the atoms held, a blind test missed our pass mark on 20 donors, whose depths were 0.13 eV from measured ones on average (59% of the mean depth)."}, "values": {"host_band_gap_eV": 5.13, "stable_charges": [1, 0], "further_charges_may_be_stable": true, "transition_levels": [{"charges": "+1/0", "above_valence_band_eV": 4.71, "below_conduction_band_eV": 0.42}], "capture_of_a_carrier": {"charge_before": 0, "captures": "hole", "zero_phonon_line_eV": 4.71, "relaxation_energy_eV": 0.73, "mean_phonon_energy_meV": 81, "huang_rhys_factor": 9.1, "classical_barrier_to_nonradiative_capture_eV": 5.38, "emission_peak_if_radiative_eV": 3.98, "emission_width_at_300_K_eV": 0.6}}}, "DD-RSH-CAM": {"method": {"name": "DD-RSH-CAM supercell at one k-point, with the atoms relaxed from where r²SCAN left them after a search in PBEsol, and corrected for its size, with r²SCAN's changes of energy in a larger supercell of 190 atoms", "program": "Our DFT code, after the semilocal runs in VASP 6.6.1, with our own scripts for the search, the relaxations and the size correction", "known_error": "As it's run here, 20 levels of single donors were 0.15 eV from measured ones on average, or 50% of their mean depth, and mostly too deep. The tests of the method as it's run here weren't blind: the calculation, and our rules for which values count, were refined after results on those cases had been seen, though nothing was fitted to them. With an earlier build of VASP, no larger supercell and the atoms held, a blind test missed our pass mark on 17 donors, whose depths were 0.19 eV from measured ones on average (79% of the mean depth)."}, "values": {"host_band_gap_eV": 6.19, "stable_charges": [1, 0], "further_charges_may_be_stable": true, "transition_levels": [{"charges": "+1/0", "above_valence_band_eV": 5.28, "below_conduction_band_eV": 0.92}]}}}, "formation_energy_from_the_elements_in_mid_gap": {"about": "The guest comes from its element at 0 K, and any atom that it replaces returns to its own, so no compound limits their chemical potentials. The Fermi level is in the middle of HSE06's gap, and each method has its own lowest charge there. The elements have r²SCAN's structures and magnetic orders in each method, but for weak moments and moves worth under 0.05 eV, and any change that r²SCAN found in a larger supercell is added in each. Unless it's noted otherwise, the r²SCAN and rev-vdW-DF2 values are VASP's, shifted by our DFT code's difference from it on single points in r²SCAN. The HSE06 value comes from the same code and supercells as its levels, with no dispersion forces. The rev-vdW-DF2 value comes from single points in VASP on r²SCAN's structures and spins, at each charge within 0.5 eV of the lowest in r²SCAN. HSE06's and rev-vdW-DF2's formation energies haven't been checked against measurements.", "r²SCAN": {"program": "VASP, shifted towards our DFT code", "charge": 1, "energy_eV": 0.86}, "HSE06": {"program": "our DFT code", "charge": 1, "energy_eV": 0.82, "by_charge_with_fermi_level_at_valence_band_top_eV": {"+1": -1.74, "0": 2.97}}, "rev-vdW-DF2": {"program": "VASP, shifted towards our DFT code", "charge": 1, "energy_eV": 1.12}, "agreement": {"on_the_sign": "they agree", "spread_eV": 0.3, "spread_as_percent_of_the_mean_size": 32}}, "explaining_quantities": {"about": "These are for the first supercell, and the charges that came out stable, except those whose energy is only an estimate. Each functional relaxes from the last one's structure, and stops once it's predicted to gain under 8 meV more (16 in r²SCAN, after its first step), so distances may be a few hundredths of an Å off its own minimum, or still the last one's. One k-point can split bonds that should be equal, by as much as 6% for a soft centre in a narrow gap, and so a splitting of that size doesn't show a real distortion. A guest's move off its site may be false too. Orbitals are Kohn–Sham ones at the supercell's one k-point, which misses the band edges, and count from that functional's own valence-band top with no correction for the cell's charge, so they aren't transition levels. The nearest atoms needn't all be bonded.", "host_band_edges_on_r²SCAN's_structure_with_the_mean_potentials_aligned": {"r²SCAN": {"valence_band_top_eV": 0.0, "conduction_band_bottom_eV": 3.94}, "HSE06": {"valence_band_top_eV": -0.71, "conduction_band_bottom_eV": 4.32}}, "host_static_permittivity_in_r²SCAN_principal_values": [24.3, 39.6, 39.6], "r²SCAN": {"moments_and_shares": "within VASP's atomic spheres", "nearest_atoms_of_the_replaced_atom_Å": {"O": [2.03, 2.03, 2.03, 2.23, 2.23, 2.23]}, "by_charge": {"+1": {"no_atom_moved_in_this_functional": true, "nearest_atoms_Å": {"O": [1.99, 2.0, 2.0, 2.22, 2.23, 2.24]}, "guest_off_its_site_Å": 0.04, "largest_move_of_a_host_atom_Å": 0.06, "the_cell's_moment_μB": 0, "highest_filled_orbital": {"eV": 0.06, "percent_on_the_guest": 15}, "lowest_empty_orbital": {"eV": 3.86, "percent_on_the_guest": 0}}, "0": {"is_settled": false, "nearest_atoms_Å": {"O": [2.0, 2.01, 2.03, 2.16, 2.24, 2.27]}, "guest_off_its_site_Å": 0.05, "largest_move_of_a_host_atom_Å": 0.12, "percent_of_the_trapped_carrier_on_the_guest": 0}}}, "HSE06": {"moments_and_shares": "Hirshfeld's and Voronoi's, in our DFT code", "nearest_atoms_of_the_replaced_atom_Å": {"O": [2.06, 2.06, 2.06, 2.24, 2.25, 2.25]}, "by_charge": {"+1": {"nearest_atoms_Å": {"O": [2.02, 2.02, 2.02, 2.23, 2.25, 2.25]}, "guest_off_its_site_Å": 0.04, "largest_move_of_a_host_atom_Å": 0.05, "the_cell's_moment_μB": 0, "highest_filled_orbital": {"eV": -0.01, "percent_on_the_guest": 4}, "lowest_empty_orbital": {"eV": 5.17, "percent_on_the_guest": 0}}, "0": {"nearest_atoms_Å": {"O": [2.02, 2.03, 2.05, 2.17, 2.24, 2.28]}, "guest_off_its_site_Å": 0.04, "largest_move_of_a_host_atom_Å": 0.12, "the_cell's_moment_μB": 1, "moment_on_the_guest_μB": 0.0, "highest_filled_orbital": {"eV": 4.12, "percent_on_the_guest": 0}, "lowest_empty_orbital": {"eV": 5.17, "percent_on_the_guest": 0}}}}, "DD-RSH-CAM": {"moments_and_shares": "Hirshfeld's and Voronoi's, in our DFT code", "nearest_atoms_of_the_replaced_atom_Å": {"O": [2.08, 2.08, 2.08, 2.25, 2.26, 2.26]}, "by_charge": {"+1": {"nearest_atoms_Å": {"O": [2.03, 2.03, 2.03, 2.22, 2.24, 2.24]}, "guest_off_its_site_Å": 0.02, "largest_move_of_a_host_atom_Å": 0.05, "the_cell's_moment_μB": 0, "highest_filled_orbital": {"eV": -0.04, "percent_on_the_guest": 1}, "lowest_empty_orbital": {"eV": 6.24, "percent_on_the_guest": 0}}, "0": {"nearest_atoms_Å": {"O": [2.04, 2.04, 2.07, 2.15, 2.17, 2.25]}, "guest_off_its_site_Å": 0.03, "largest_move_of_a_host_atom_Å": 0.13, "the_cell's_moment_μB": 1, "moment_on_the_guest_μB": 0.0, "highest_filled_orbital": {"eV": 3.86, "percent_on_the_guest": 0}, "lowest_empty_orbital": {"eV": 6.26, "percent_on_the_guest": 0}}}}}, "structure": {"host": {"relaxed_in": "r²SCAN", "relaxed_by": "our DFT code", "cell": {"a": 5.138, "c": 13.884}, "sites": [["Li", "6a", 0, 0, 0], ["Nb", "6a", 0, 0, 0.2181], ["O", "18b", 0.0448, 0.3435, 0.2812]], "starting_structure": "a measured one from the Crystallography Open Database"}, "defect_in_r²SCAN": {"supercell_vectors_Å": [[-5.138, -8.899, 0.0], [-10.275, 0.0, 0.0], [-5.138, -2.966, -9.256]], "the_16_nearest_atoms_from_the_guest_by_charge_Å": {"+1": [["O", -0.9, -1.63, -0.71], ["O", 1.86, 0.05, -0.72], ["O", -0.98, 1.59, -0.72], ["O", 0.89, 1.28, 1.57], ["O", 0.66, -1.42, 1.58], ["O", -1.58, 0.13, 1.59], ["Nb", 0.0, 0.0, 3.06], ["Nb", -2.62, 1.51, 0.73], ["Nb", 2.62, 1.5, 0.73], ["Nb", 0.0, -3.02, 0.73], ["O", 1.67, 2.78, -0.7], ["O", 1.57, -2.85, -0.7], ["O", -3.25, 0.06, -0.7], ["Nb", 2.59, -1.52, -1.61], ["Nb", 0.02, 3.0, -1.6], ["Nb", -2.61, -1.48, -1.6]], "0, not settled": [["O", 1.85, 0.09, -0.75], ["O", -0.92, -1.62, -0.74], ["O", -0.99, 1.61, -0.73], ["O", 0.61, -1.33, 1.58], ["O", 0.88, 1.34, 1.56], ["O", -1.61, 0.18, 1.58], ["Nb", 0.0, 0.0, 3.04], ["Nb", -0.02, -3.03, 0.66], ["Nb", 2.61, 1.54, 0.71], ["Nb", -2.63, 1.56, 0.72], ["O", 1.58, -2.78, -0.69], ["O", -3.27, 0.09, -0.72], ["O", 1.66, 2.83, -0.71], ["Nb", 2.59, -1.47, -1.64], ["Nb", -2.64, -1.45, -1.62], ["Nb", 0.0, 3.03, -1.61]]}}}, "notes": {"on all the methods": ["Charges from +1 to −1 were calculated, in a supercell of 80 atoms whose images lie 10.3 Å apart. There, at one mean-value k-point, away from Γ, VASP relaxed 28 defect structures with PBEsol, and then, with r²SCAN, the best at each charge that the defect held. A relaxation stops, often at its first step in the second functional, once it is predicted to gain under 4 meV more in the first or 8 meV in the second (16 after its first step), and that gain is counted. One that runs out of steps may have up to 50 meV left. The size correction (after Kumagai and Oba) uses a static permittivity of 24 to 40 by axis. Of the structures in PBEsol, 16 began from random distortions, at charges of +1 and 0, and four of these came to no usable end. Where PBEsol left other forms near the best there, the lowest few were relaxed in r²SCAN too. That stage found no clearly lower state that is counted.", "At a charge of −1 the extra electrons spread widely from each of the search's usual starting structures that settled in PBEsol, whose conduction band lies too low. So four distorted starting structures were relaxed again at a k-point where that band lies 0.20 eV higher. None gave a settled structure with those electrons localised in the gap. A DX centre isn't ruled out.", "Only the nearest neighbours are listed, so longer bonds may be left out.", "Every value leaves out spin–orbit coupling, which in r²SCAN narrows the host's gap by 0.04 eV (1%).", "The host was relaxed with its symmetry kept. On a coarser k-mesh that both codes took, VASP's gap with the supercell's PAW files differs from our DFT code's in HSE06 by −0.108 eV (−2.2%), and in DD-RSH-CAM by −0.125 eV (−2.1%). The conduction-band bottom is set by our DFT code's gap, so depths below it from VASP's cells would change by as much against VASP's own.", "DD-RSH-CAM's share of exact exchange comes from the electronic permittivity in r²SCAN, and wasn't made self-consistent. Fitted to the screening in the random-phase approximation on r²SCAN's bands, its inverse range is 1.40 Å⁻¹.", "The search can still miss a lower structure. In 91 settled defects of a random sample, twelve further random starting structures at each charge that they held lowered the least energy at some Fermi level by over 0.1 eV in 11, in r²SCAN's first supercell. The median of those falls was 0.4 eV (17% of the gap), and the largest 1.9 eV. Counting unstable charges too, 27 of 424 states fell by over 0.1 eV. This record's values include no such further random structures.", "To scale any error here, 0.1 eV is 2% of this crystal's gap in HSE06. The tests and other runs of ours that the methods' notes cite mostly used earlier builds of the programs."], "on r²SCAN": ["Aligned by the mean electrostatic potential, HSE06's valence-band top lies 0.71 eV below r²SCAN's, and its conduction-band bottom 0.38 eV above r²SCAN's, whose gap is 3.94 eV with the supercell's settings. Unless it is said below, a deep level stays put while those edges move, so its depth changes by that edge's shift.", "With r²SCAN, VASP also relaxed the states that are stable or nearly so in a larger supercell, of 190 atoms whose images lie 13.7 Å apart, and corrected them likewise. That changed their energies by 0.00 eV at +1, +0.12 eV at 0 and 0.00 eV at 0 with the electron trapped. The results include those changes, while the structures are the first cell's. Any other charge takes the change of the nearest one that was repeated without a trapped carrier. Counting from the valence-band top, the first cell alone gave (+1/0) at 4.55 eV. Not all of that is settled.", "It isn't known whether the defect can turn negative.", "At a charge of +1, it has 6 O at 1.99 to 2.24 Å, where Li had 6 O at 2.05 to 2.24 Å. At a charge of 0 the defect has the localised electron. 46% of its orbital is on one Nb, with 23% in all on two more Nb nearby. The first Nb's 6 bonds to O, of 1.88 to 2.19 Å, change by between −0.05 and +0.12 Å.", "The following capture's numbers are only for information, and aren't settled, since the energy of one of its two charges isn't. At a charge of 0 the defect can capture a hole from the valence-band top, which frees 4.55 eV. The atoms then move, by 1.5 amu^½ Å in mass-weighted distance, and give 0.66 eV to phonons, so the emission peaks at 3.89 eV. That relaxation includes its change of +0.07 eV from the first supercell to the larger one in r²SCAN. Of the first supercell's 0.59 eV, 0.29 eV is the correction for the cell's size, mostly for the ions' polarisation beyond it. The motion and its forces are only those within the cell. By the forces that set off that motion, the phonons' mean energy is 75 meV, and so the Huang–Rhys factor is 8.8. That makes the band 0.52 eV wide at half its height in the cold, and 0.55 eV at 300 K. The two states' parabolas cross 5.8 eV up, which is the classical barrier to capture without light. Any error in HSE06's gap passes into these energies.", "At a charge of 0 the electron is loosely trapped. In our tests such ones came out up to 1.1 eV deeper than in HSE06, so that charge's energy and levels aren't settled.", "These numbers aren't settled, and are only for information. With the Fermi level at the valence-band top, the formation energy came out at 2.89 eV at a charge of 0. A localised carrier's energy is from an orbital of the distorted cell without it, and moves with its band edge from r²SCAN to HSE06. Counted from the valence-band top, the runs put the level (+1/0) at 4.55 eV.", "In such a compound of Nb, HSE06's gap may be too wide as well as too narrow, and the levels' depths err with it. The edges' error also passes into the formation energies of charged states, and of those with a shallow or localised carrier.", "The formation energies count from the elements at 0 K, and not from a real growth, since a compound that limits that is held out so that predictions can be checked on it. So they don't tell how readily the defect forms, and may be below zero."], "on HSE06": ["Our DFT code then relaxed the perfect cell and three of the defect's structures in HSE06, on the same lattice. The perfect cell's atoms moved by up to 0.06 Å, which gained 0.96 eV, and the defect's structures were given the same moves beforehand. The valence-band top and the gap of 5.13 eV are HSE06's by our DFT code for the crystal's own cell, whose atoms were relaxed likewise, but on a k-mesh and with its symmetry kept. That widened the gap by 0.10 eV.", "At each structure's end our DFT code searched for a lower electronic state, with the net spin free. The atoms were held in that search, so it can miss a state that is lower only once they have moved. For the states that count it found none more than 0.03 eV lower.", "With r²SCAN, VASP also relaxed the states that are stable or nearly so in a larger supercell, of 190 atoms whose images lie 13.7 Å apart, and corrected them likewise. That changed their energies by 0.00 eV at +1 and 0.00 eV at 0. HSE06 wasn't run in that cell, and its energies at those charges are given the same changes. Any other charge takes the change of the nearest one that was repeated without a trapped carrier. Where its own electron is spread and not trapped, that state takes the change of the one without it.", "As the Fermi level rises through the gap, the defect's charge goes from +1 to 0. (+1/0) lies 4.71 eV above the valence-band top and 0.42 eV below the conduction-band bottom. No negative state was found to be stable in the gap (but no starting structure put a second electron into the first one's distortion).", "Counting from the valence-band top, the study from r²SCAN's energies, in HSE06's gap of 5.03 eV on r²SCAN's structure, has (+1/0) at 4.55 eV. That study's energy at a charge of 0 isn't plain r²SCAN's, whose self-interaction tends to spread a carrier. The trapped electron's energy is taken from its orbital, as calculated in the same structure without that carrier. Not all of that study's levels are settled.", "At a charge of +1, it has 6 O at 2.02 to 2.25 Å, where Li had 6 O at 2.09 to 2.26 Å. At a charge of 0, with one unpaired electron and 51% of the atoms' spin on one Nb, it has 6 O at 2.02 to 2.28 Å, where Li had 6 O at 2.09 to 2.26 Å.", "The defect's own relaxation in HSE06 gained 0.01 eV at +1 and 0.05 eV at 0. With self-interaction taken out, the study in r²SCAN traps an electron 0.48 eV from the conduction-band bottom, at a charge of 0. Methods can differ by half an eV or more on such a carrier, even on one structure.", "At a charge of 0 the defect can capture a hole from the valence-band top, which frees 4.71 eV. The atoms then move, by 1.7 amu^½ Å in mass-weighted distance, and give 0.73 eV to phonons, so the emission peaks at 3.98 eV. Of that relaxation, 0.29 eV is the correction for the cell's size, mostly for the ions' polarisation beyond it. The motion and its forces are only those within the cell. By the forces that set off that motion, the phonons' mean energy is 81 meV, and so the Huang–Rhys factor is 9.1. That makes the band 0.57 eV wide at half its height in the cold, and 0.60 eV at 300 K. The two states' parabolas cross 5.4 eV up, which is the classical barrier to capture without light. Any error in HSE06's gap passes into these energies. Stiff modes rule the phonons' mean energy, so the Huang–Rhys factor is a lower bound. This hybrid's light, as it's calculated here, wasn't checked against measurement.", "These further numbers aren't settled. Another state at a charge of 0 isn't counted, since a carrier has a wide orbital, which in so small a cell gains too much by exchange with itself. If it is counted, then by HSE06's own states, at +1 and 0, (+1/0) lies 0.46 eV below the conduction-band bottom. The energy of so spread an electron depends on the cell. At its one k-point, the perfect crystal's lowest empty level lies 0.10 eV above the conduction-band bottom, and the electron gains up to 0.15 eV by exchange with itself.", "In such a compound of Nb, HSE06's gap may be too wide as well as too narrow, and the levels' depths err with it."], "on DD-RSH-CAM": ["Our DFT code then relaxed the perfect cell and three of the defect's structures in DD-RSH-CAM, on the same lattice. The perfect cell's atoms moved by up to 0.08 Å, which gained 1.75 eV, and the defect's structures were given the same moves beforehand. The valence-band top and the gap of 6.19 eV are DD-RSH-CAM's by our DFT code for the crystal's own cell, whose atoms were relaxed likewise, but on a k-mesh and with its symmetry kept. That widened the gap by 0.16 eV. DD-RSH-CAM's share of exact exchange falls from 100% at short range to 20% at long range, which is the inverse of the crystal's electronic permittivity, and is half way between at 0.3 Å. Where a band edge is made of d levels whose shell isn't full, DD-RSH-CAM's gap can be far too wide: by 1 to 3 eV in the monoxides from MnO to NiO (Liu et al., 2020, J. Phys.: Condens. Matter 32, 015502). In our tests it is 0.7 eV too wide in TiO₂, whose shell is empty, and in LiCoO₂, whose cobalt has no moment, it is 6.5 eV where HSE06 gives 4.2.", "At each structure's end our DFT code searched for a lower electronic state, with the net spin free. The atoms were held in that search, so it can miss a state that is lower only once they have moved. For the states that count it found none more than 0.03 eV lower.", "With r²SCAN, VASP also relaxed the states that are stable or nearly so in a larger supercell, of 190 atoms whose images lie 13.7 Å apart, and corrected them likewise. That changed their energies by 0.00 eV at +1 and 0.00 eV at 0. DD-RSH-CAM wasn't run in that cell, and its energies at those charges are given the same changes. Any other charge takes the change of the nearest one that was repeated without a trapped carrier. Where its own electron is spread and not trapped, that state takes the change of the one without it.", "No negative state was found to be stable in the gap (but no starting structure put a second electron into the first one's distortion).", "Counting from the valence-band top, the study from r²SCAN's energies, in HSE06's gap of 5.0 eV, has (+1/0) at 4.55 eV. That puts (+1/0) 0.48 eV below HSE06's conduction-band bottom. That study's energy at a charge of 0 isn't plain r²SCAN's, whose self-interaction tends to spread a carrier. The trapped electron's energy is taken from its orbital, as calculated in the same structure without that carrier. Not all of that study's levels are settled.", "At a charge of +1, it has 6 O at 2.03 to 2.24 Å, where Li had 6 O at 2.10 to 2.27 Å. At a charge of 0, with one unpaired electron and 71% of the atoms' spin on one Nb, it has 6 O at 2.04 to 2.25 Å, where Li had 6 O at 2.10 to 2.27 Å.", "The defect's own relaxation in DD-RSH-CAM gained 0.02 eV at +1 and 0.22 eV at 0. With self-interaction taken out, the study in r²SCAN traps an electron 0.48 eV from the conduction-band bottom, at a charge of 0. Methods can differ by half an eV or more on such a carrier, even on one structure.", "Of that relaxation, 0.19 eV is the correction for the cell's size, mostly for the ions' polarisation beyond it. The motion and its forces are only those within the cell. By the forces that set off that motion, the phonons' mean energy is 92 meV, and so the Huang–Rhys factor is 11. That makes the band 0.71 eV wide at half its height in the cold, and 0.73 eV at 300 K. The two states' parabolas cross 4.6 eV up, which is the classical barrier to capture without light. Any error in DD-RSH-CAM's gap passes into these energies. Stiff modes rule the phonons' mean energy, so the Huang–Rhys factor is a lower bound. This hybrid's light, as it's calculated here, wasn't checked against measurement."]}, "run_times": ["HSE06 single point, with a search for lower states, in our DFT code, 2 runs (80 atoms): 167 to 359 s each on 8 vCPUs (AMD EPYC).", "HSE06 relaxation, with a search for lower states, in our DFT code, 4 runs (80 atoms): 281 to 2,425 s each on 8 vCPUs (AMD EPYC, Intel Xeon).", "HSE06 band edges of the host in our DFT code (10 atoms): 14 s on 16 vCPUs (AMD EPYC).", "HSE06 relaxation of the host's own cell in our DFT code (10 atoms): 31 s on 8 vCPUs (AMD EPYC).", "HSE06 band edges of the host in our DFT code (10 atoms): 104 s on 8 vCPUs (Intel Xeon).", "DD-RSH-CAM single point, with a search for lower states, in our DFT code, 2 runs (80 atoms): 384 to 453 s each on 8 vCPUs (AMD EPYC, Intel Xeon).", "DD-RSH-CAM relaxation, with a search for lower states, in our DFT code, 4 runs (80 atoms): 386 to 2,801 s each on 8 vCPUs (AMD EPYC, Intel Xeon).", "DD-RSH-CAM band edges of the host in our DFT code (10 atoms): 30 s on 16 vCPUs (AMD EPYC).", "DD-RSH-CAM relaxation of the host's own cell in our DFT code (10 atoms): 57 s on 8 vCPUs (AMD EPYC).", "DD-RSH-CAM band edges of the host in our DFT code (10 atoms): 84 s on 8 vCPUs (Intel Xeon).", "HSE06 single point of a reference in our DFT code, 2 runs (1 to 2 atoms): 10 to 28 s each on 8 vCPUs (AMD EPYC).", "r²SCAN single point, with a search for lower states, in our DFT code, 3 runs (80 atoms): 29 to 39 s each on 8 vCPUs (AMD EPYC).", "r²SCAN single point of a reference in our DFT code, 2 runs (1 to 2 atoms): 3 to 6 s each on 8 vCPUs (AMD EPYC)."]}